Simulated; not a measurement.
{"series": "One layer on GaSe-type In₂SeTe (Se–In–In–Te from the bottom), parallel, on a common lattice", "what_changes": "the upper layer", "about": "These values are gathered from the members' own records, and the series may have further members that aren't given here. A pair of members is compared in the methods that have both. The methods disagree on it if two put it in opposite orders, each by more than any stated margin, and it's otherwise too close to tell if one is within that margin. Signs are counted likewise. A percentage is null where the mean size is within the margin. Agreement between methods doesn't show that they're right.", "quantities": [{"quantity": "the size of the change in the potential's step between the two hollow stackings, in mV", "methods_and_checks": ["Plane-wave PAW DFT in VASP, for free-standing layers with static nuclei, each in its method's own structure. Any values in HSE06 or the RPA are instead single points on the r²SCAN+rVV10 structures. Each layer's type of structure is assumed, and it may never have been made in that form. r²SCAN+rVV10's steps are 10% off measured ones in bilayers and 20% in thicker stacks, for BN and dichalcogenides. It puts MoS₂'s above those of WS₂, MoSe₂ and WSe₂, where the one study of all four puts it lowest. Barriers, binding energies and gaps weren't checked against measurements, and the one wall's width that was is 51% too large. "], "members": [{"member": "GaSe-type In₂SeTe (Se–In–In–Te from the bottom)", "r²SCAN+rVV10": 16.9, "LDA": 45.2, "HSE06-D3(BJ)": 13.5}, {"member": "GaSe-type In₂SeTe (Te–In–In–Se from the bottom)", "r²SCAN+rVV10": 55.4, "LDA": 91.9, "HSE06-D3(BJ)": 56.5}], "agreement": {"margin": 1.0, "all methods": {"on_each_member's_sign": {"agree": 2, "disagree": 0}, "on_each_pair's_order": {"agree": 1, "disagree": 0}}, "LDA against r²SCAN+rVV10": {"on_each_member's_sign": {"agree": 2, "disagree": 0}, "on_each_pair's_order": {"agree": 1, "disagree": 0}, "mean_difference": 32.4, "mean_absolute_difference_as_percent_of_the_mean_size": 89.6, "mean_absolute_difference_in_changes_between_members_as_percent_of_their_mean_size": 21.3}, "HSE06-D3(BJ) against r²SCAN+rVV10": {"on_each_member's_sign": {"agree": 2, "disagree": 0}, "on_each_pair's_order": {"agree": 1, "disagree": 0}, "mean_difference": -1.15, "mean_absolute_difference_as_percent_of_the_mean_size": 6.2, "mean_absolute_difference_in_changes_between_members_as_percent_of_their_mean_size": 11.7}}}, {"quantity": "the barrier to sliding out of the lower hollow, in meV per cell"}, {"quantity": "the binding energy, in meV/Å²"}, {"quantity": "the spacing in the lower hollow, in Å", "methods_and_checks": ["Plane-wave PAW DFT in VASP, for free-standing layers with static nuclei, each in its method's own structure. Any values in HSE06 or the RPA are instead single points on the r²SCAN+rVV10 structures. Each layer's type of structure is assumed, and it may never have been made in that form. r²SCAN+rVV10's steps are 10% off measured ones in bilayers and 20% in thicker stacks, for BN and dichalcogenides. It puts MoS₂'s above those of WS₂, MoSe₂ and WSe₂, where the one study of all four puts it lowest. Barriers, binding energies and gaps weren't checked against measurements, and the one wall's width that was is 51% too large. "], "members": [{"member": "GaSe-type In₂SeTe (Se–In–In–Te from the bottom)", "r²SCAN+rVV10": 3.229, "LDA": 2.934}, {"member": "GaSe-type In₂SeTe (Te–In–In–Se from the bottom)", "r²SCAN+rVV10": 3.429, "LDA": 3.136}], "agreement": {"margin": 0.005, "all methods": {"on_each_member's_sign": {"agree": 2, "disagree": 0}, "on_each_pair's_order": {"agree": 1, "disagree": 0}}, "LDA against r²SCAN+rVV10": {"on_each_member's_sign": {"agree": 2, "disagree": 0}, "on_each_pair's_order": {"agree": 1, "disagree": 0}, "mean_difference": -0.294, "mean_absolute_difference_as_percent_of_the_mean_size": 8.8, "mean_absolute_difference_in_changes_between_members_as_percent_of_their_mean_size": 1.0}}}, {"quantity": "the gap in the hollow that is lower in r²SCAN+rVV10, in eV", "methods_and_checks": ["Plane-wave PAW DFT in VASP, for free-standing layers with static nuclei, each in its method's own structure. Any values in HSE06 or the RPA are instead single points on the r²SCAN+rVV10 structures. Each layer's type of structure is assumed, and it may never have been made in that form. r²SCAN+rVV10's steps are 10% off measured ones in bilayers and 20% in thicker stacks, for BN and dichalcogenides. It puts MoS₂'s above those of WS₂, MoSe₂ and WSe₂, where the one study of all four puts it lowest. Barriers, binding energies and gaps weren't checked against measurements, and the one wall's width that was is 51% too large. "], "members": [{"member": "GaSe-type In₂SeTe (Se–In–In–Te from the bottom)", "r²SCAN+rVV10": 1.216, "LDA": 0.778, "HSE06": 1.519}, {"member": "GaSe-type In₂SeTe (Te–In–In–Se from the bottom)", "r²SCAN+rVV10": 1.286, "LDA": 0.792, "HSE06": 1.577}], "agreement": {"margin": 0.02, "all methods": {"on_each_member's_sign": {"agree": 2, "disagree": 0}, "on_each_pair's_order": {"agree": 0, "disagree": 0, "too_close_to_tell": 1}}, "LDA against r²SCAN+rVV10": {"on_each_member's_sign": {"agree": 2, "disagree": 0}, "on_each_pair's_order": {"agree": 0, "disagree": 0, "too_close_to_tell": 1}, "mean_difference": -0.466, "mean_absolute_difference_as_percent_of_the_mean_size": 37.3, "mean_absolute_difference_in_changes_between_members_as_percent_of_their_mean_size": 80.0}, "HSE06 against r²SCAN+rVV10": {"on_each_member's_sign": {"agree": 2, "disagree": 0}, "on_each_pair's_order": {"agree": 1, "disagree": 0}, "mean_difference": 0.297, "mean_absolute_difference_as_percent_of_the_mean_size": 23.7, "mean_absolute_difference_in_changes_between_members_as_percent_of_their_mean_size": 17.1}}}]}